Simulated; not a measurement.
{"formula": "BaCaCdP2", "space_group": "Cmc2_1", "property": "band gap", "method": {"name": "HSE06, without phonons or spin–orbit coupling, but for the values that name the coupling", "program": "dft", "known_error": "In our tests on 150 semiconductors to which it gave 1 to 4 eV, HSE06 missed the measured gap by 0.3 eV on average, and was up to about 1 eV too narrow in ionic ones."}, "notes": ["Coordinates of k are in the reciprocal axes of the conventional cell."], "structure": {"cell": {"a": 4.326, "b": 17.38, "c": 6.975}, "sites": [["Ba", "4a", 0, 0.1985, 0], ["Ca", "4a", 0, 0.0276, 0.308], ["Cd", "4a", 0, 0.4055, 0.1407], ["P", "4a", 0, 0.1661, 0.5337], ["P", "4a", 0, 0.4455, 0.5176]], "relaxed_in": "r²SCAN+rVV10", "starting_structure": "a calculated one from the Open Quantum Materials Database"}, "values": {"band_gap_eV": 1.5, "gap_type": "indirect", "valence_top_at": "Γ", "conduction_bottom_at": "zone-boundary point k = (0, 1, 0)", "least_direct_gap_eV": 1.71, "least_direct_gap_at": "zone-boundary point k = (0, 1, 0)", "band_gap_with_spin_orbit_eV": 1.48}, "ground_state": {"method": "r²SCAN+rVV10", "program": "dft", "energy_above_hull_meV_per_atom": 0, "band_gap_eV": 1.15, "magnetic_order": "none"}, "notes_on_the_results": {"notes": ["The gap with spin–orbit coupling is HSE06's, less the 0.02 eV that the coupling takes from the gap in r²SCAN on this structure."]}, "run_times": {"this_property": ["HSE06 single point with band energies (10 atoms, 80 k-points, bands at 2 k-points): 21 s on 16 vCPUs (AMD EPYC).", "r²SCAN single point, 2 runs (10 atoms): 15 s (40 k-points) and 31 s (162 k-points) on 4 vCPUs (Intel Xeon).", "r²SCAN single point with band energies, 2 runs (10 atoms, 40 k-points): 8 s (bands at 9 k-points) and 18 s (bands at 63 k-points) on 4 vCPUs (AMD EPYC).", "r²SCAN+SOC single point with band energies (10 atoms, 40 k-points, with a search for the band edges over many further k-points): 26 s on 16 vCPUs (AMD EPYC).", "Together these used 17 vCPU-minutes.", "Of these, the runs added for a study of the band edges with spin–orbit coupling (methods run: r²SCAN, r²SCAN+SOC) used 12 vCPU-minutes.", "A calculation may also rest on runs that weren't added for it."]}}